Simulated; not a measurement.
{"formula": "Sc2Co5NiB2", "space_group": "P4/mbm", "property": "orbital make-up of the electronic states", "method": {"name": "r²SCAN, with Löwdin's projections of the states", "program": "our DFT code", "known_error": "In our tests on 61 crystals, our DFT code and VASP agreed within 0.05 eV on a centre and 1 point on a share nine times in ten, but another choice of orbitals often changes a share by 10 to 60% of itself, and typically moves a centre by 0.1 eV, or by 0.3 for an early metal's d and 0.7 for a metal's p."}, "notes": ["Our DFT code projects the states on free atoms' orbitals, made orthogonal by Löwdin's method, and our own script averages over energy, so counts and shares are approximate.", "A shell's centre is the mean energy of the middle 80% of its filled states, over all its element's atoms, and its marks are the means around their 10% and 90% points. Its count includes its share of the bonds, so a formally empty shell has one too.", "Energies are from the Fermi level, and states are counted down to −12 eV, or −17 for Sc 3d and B 2p. A shell may have gaps between its marks, so its centre is a mean and needn't be a level. Weight in a distant band can pull a mark far out, and the centre too.", "Densities of states are of both spins, and are converged to about 5%, except beside narrow peaks and in dips. Those at the Fermi level are averaged over about 0.1 eV, so beside a steep edge they take in its tail.", "The rest of the states lies in shells that aren't named, such as most elements' outer s, or in no orbital, as between the atoms. Most metals' empty p shells aren't projected on, so their neighbours' counts and shares take in part of that weight.", "The d shell of Sc is wide enough to take in part of the neighbours' states, so its weight in the filled states and at the Fermi level can be too high.", "The remaining notes are on the crystal's structure and ground state.", "r²SCAN puts the magnetic metals Cr, Fe and Co too low in energy beside many of their compounds, so one that has been made can seem unstable, most of all where that element is among its competing phases.", "r²SCAN can give a metal moments that are too large, or that the real one lacks, and can choose the wrong order."], "caution": "The crystal's structure or ground state is in some doubt; see the notes after the results.", "structure": {"cell": {"a": 8.627, "c": 2.93}, "sites": [["Sc", "4g", 0.1761, 0.6761, 0], ["Co", "2c", 0, 0.5, 0.5], ["Co", "8j", 0.068, 0.2179, 0.5], ["Ni", "2a", 0, 0, 0], ["B", "4g", 0.3785, 0.8785, 0]], "relaxed_in": "r²SCAN", "starting_structure": "a calculated one from the Alexandria database"}, "values": {"filled_shells": {"Sc 3d": {"electrons_per_atom": 2.0, "centre_eV": -2.58, "lower_mark_eV": -5.9, "upper_mark_eV": -0.7}, "Co 3d": {"electrons_per_atom": 7.9, "centre_eV": -2.13, "lower_mark_eV": -4.1, "upper_mark_eV": -0.7}, "Ni 3d": {"electrons_per_atom": 8.7, "centre_eV": -2.31, "lower_mark_eV": -3.7, "upper_mark_eV": -0.7}, "B 2p": {"electrons_per_atom": 2.8, "centre_eV": -4.04, "lower_mark_eV": -6.3, "upper_mark_eV": -1.4}}, "states_at_the_fermi_level_per_eV_per_atom": 0.48, "mean_states_per_eV_per_atom_in_ranges_from_the_fermi_level": {"−1.5 to 0 eV": 1.22, "−0.3 to 0 eV": 0.52, "0 to 0.3 eV": 0.45, "0 to 1.5 eV": 0.58}, "shares_at_the_fermi_level_percent": {"Co 3d": 47, "Ni 3d": 22, "Sc 3d": 12, "B 2p": 5, "the rest": 14}, "states_at_the_fermi_level_per_eV_per_atom_of_its_element": {"Sc 3d": 0.28, "Co 3d": 0.46, "Ni 3d": 1.06, "B 2p": 0.13}}, "ground_state": {"method": "r²SCAN", "program": "our DFT code", "energy_above_hull_meV_per_atom": 79, "magnetic_order": "ferrimagnetic", "kind_of_order_is_decided_in_this_method": false}, "notes_on_the_results": {"notes": ["Within 1.5 eV of the Fermi level the density of states, per eV and atom and averaged over about 0.1 eV, is highest (1.95) at the lower end of that range. Within 1.5 eV of the Fermi level it is lowest (0.42) at +0.10 eV.", "The remaining notes are on the crystal's structure and ground state.", "The magnetic order is undecided, since the lowest states are too close to rank with confidence."]}, "run_times": {"this_property": ["Our DFT code, r²SCAN single point with density of states (20 atoms, 192 k-points, 1,408-point k-mesh for the density of states, spin-polarised): 4.2 min on 16 vCPUs (Intel Xeon)."]}}